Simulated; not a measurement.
{"formula": "Y2MgS4", "space_group": "Cmc2_1", "property": "refractive index and optical absorption", "method": {"name": "r²SCAN by independent particles, moved to HSE06's gap, without excitons, local fields, phonons or spin–orbit coupling", "program": "dft", "known_error": "In our tests on 54 crystals with direct gaps over 1.2 eV, it missed the refractive index measured below the gap by 3% on average, while Abbe numbers were about a quarter too high, and absorption near the edge was often only half the measured."}, "notes": ["The onsets share the error of HSE06's gap. In our tests on 150 semiconductors to which it gave 1 to 4 eV, HSE06 missed the measured gap by 0.3 eV on average, and was up to about 1 eV too narrow in ionic ones.", "Coordinates of k are in the reciprocal axes of the conventional cell.", "The remaining notes are on the crystal's structure and ground state.", "The gap in r²SCAN is typically 20 to 30% too narrow, by our tests."], "caution": "The crystal's structure or ground state is in some doubt; see the notes after the results.", "structure": {"cell": {"a": 3.784, "b": 12.481, "c": 12.851}, "sites": [["Y", "4a", 0, 0.1184, 0], ["Y", "4a", 0, 0.3612, 0.2028], ["Mg", "4a", 0, 0.3751, 0.8394], ["S", "4a", 0, 0.013, 0.7903], ["S", "4a", 0, 0.2604, 0.3896], ["S", "4a", 0, 0.2901, 0.6504], ["S", "4a", 0, 0.4633, 0.0177]], "relaxed_in": "r²SCAN", "starting_structure": "a calculated one from the Materials Project"}, "values": {"refractive_index_at_long_wavelengths": 2.41, "electronic_permittivity": 5.82, "refractive_index_at_589_nm": 2.54, "refractive_index_at_589_nm_by_polarisation": {"along a": 2.59, "along b": 2.53, "along c": 2.51}, "birefringence_at_long_wavelengths": 0.065, "birefringence_at_589_nm": 0.081, "abbe_number": null, "onset_of_direct_absorption_at_1_per_μm_eV": 3.12, "onset_above_band_gap_eV": 0.9, "onset_of_direct_absorption_at_10_per_μm_eV": 3.85, "direct_absorption_at_589_nm_per_μm": 0, "efficiency_of_an_ideal_solar_cell_0.5_μm_thick_by_direct_absorption_percent": 3.5}, "ground_state": {"method": "r²SCAN", "program": "dft", "energy_above_hull_meV_per_atom": 20, "magnetic_order": "none"}, "notes_on_the_results": {"notes": ["Every transition is moved up by 0.54 eV, which makes the least direct gap 2.70 eV, as in HSE06. The band gap in HSE06 is 2.22 eV, and without phonons nothing is absorbed between the two.", "The transition across r²SCAN's least direct gap, at a point near k = (0, 0.78, 0), is weak: its Kane energy 2|p|²/m is 0.08 eV, as a mean over polarisations (0.00 along a, 0.05 along b and 0.19 along c). The first transition at that point whose mean Kane energy is 1 eV or more lies 0.84 eV higher.", "Direct absorption that is under 1 per μm, but can still matter in a thick piece, begins at the least direct gap of 2.70 eV.", "The polarisations' onsets lie close together: their spread, from where one reaches 1 per μm to where all do, is 0.03 eV.", "Up to 10 eV, the mean ε₂, smoothed by 0.1 eV, has a peak of 8.7 at 6.5 eV.", "The mean index rises by 0.1140 from 656 to 486 nm, for an Abbe number of 13.6, which doesn't count, since the crystal absorbs at or near those wavelengths.", "Sunlight (AM1.5G) offers 10.2 mA/cm² above the band gap of 2.22 eV, of which a film 500 nm thick on a mirror, with no reflection at its front, absorbs 2.0 by direct transitions. With only the radiative loss of a perfect absorber with that gap, a film's efficiency would be 3.5%. With so indirect a gap a real film also absorbs with a phonon's help, as silicon does, and could be far more efficient.", "The remaining notes are on the crystal's structure and ground state.", "Another structure of this formula, one from the Materials Project in space group Fd-3m, lies 9 meV per atom below the crystal."]}, "run_times": {"this_property": ["HSE06 single point with band energies (14 atoms, 48 k-points, bands at 2 k-points): 22 s on 16 vCPUs (AMD EPYC).", "r²SCAN single point with independent-particle optics (14 atoms, 80 k-points, 40-point k-mesh for the optics, 134 bands, k·p interpolation between the k-points): 73 s on 4 vCPUs (AMD EPYC).", "r²SCAN single point with independent-particle optics (14 atoms, 80 k-points, 1 k-point for the optics, 44 empty bands): 27 s on 4 vCPUs (AMD EPYC).", "Together these used 13 vCPU-minutes."]}}